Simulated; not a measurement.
{"formula": "SrCaS2", "space_group": "R-3m", "property": "relaxed structure and formation energy", "method": {"name": "r²SCAN+rVV10", "program": "dft", "known_error": "On compounds with a large volume per atom in our tests, it missed measured formation enthalpies by 0.06 eV per atom and volumes by 1.7% on average. Its competing phases and elements may have used any of our builds. Put on one zero, their energies agreed within 0.13 meV per atom in nine of ten, but about one magnetic run in fifty ended in another state."}, "notes": ["A learned potential took the relaxation's first steps, and DFT finished it. No distortion of lower symmetry was looked for, except any that an order of spins or orbitals brings, so the crystal may be unstable against one.", "The hull is built from a list of measured and predicted phases of these elements, in the same method. Most of those were relaxed by a learned potential and then loosely by DFT, which in a few left the potential's cell as it was.", "The formation energy is relative to fcc Sr (ferromagnetic in r²SCAN+rVV10, unlike the real metal; the moments lower that metal by about 8 meV per Sr atom), fcc Ca and orthorhombic S₈.", "The gap in r²SCAN+rVV10 is typically 20 to 30% too narrow, by our tests."], "structure": {"cell": {"a": 4.133, "c": 20.271}, "sites": [["Sr", "3a", 0, 0, 0], ["Ca", "3b", 0, 0, 0.5], ["S", "6c", 0, 0, 0.2455]], "relaxed_in": "r²SCAN+rVV10", "before_relaxation": {"source": "a calculated one from the Alexandria database", "space_group": "R-3m", "cell": {"a": 4.164, "c": 20.417}, "sites": [["Sr", "3a", 0, 0, 0], ["Ca", "3b", 0, 0, 0.5], ["S", "6c", 0, 0, 0.2456]]}}, "values": {"formation_energy_eV_per_atom": -2.475, "energy_above_hull_meV_per_atom": 13, "cohesive_energy_eV_per_atom": 5.05, "band_gap_eV": 2.76, "gap_is_direct": false, "least_direct_gap_eV": 3.41, "density_g_per_cm3": 3.19, "volume_Å3_per_atom": 24.99, "magnetic_order": "none", "dimensions_of_bonding": 3, "is_polar": false, "nearest_neighbours_Å": {"Ca–S": 2.87, "Sr–S": 2.98}, "neighbours": {"Sr": "6 S at 2.98 Å [SrS₆ octahedron]", "Ca": "6 S at 2.87 Å [CaS₆ octahedron]", "S": "3 Ca at 2.87 Å and 3 Sr at 2.98 Å"}, "lowest_mixture_of_other_formulas": [{"formula": "CaS", "space_group": "Fm-3m", "share_of_atoms": 0.5, "formation_energy_eV_per_atom": -2.485, "structure_is_from": "the Materials Project"}, {"formula": "SrS", "space_group": "Fm-3m", "share_of_atoms": 0.5, "formation_energy_eV_per_atom": -2.489, "structure_is_from": "the Materials Project"}], "energy_above_that_mixture_meV_per_atom": 13}, "notes_on_the_results": {"notes": ["Through its 6 S, Sr shares edges with 6 Sr and 6 Ca, and corners with 6 Ca. Through its 6 S, Ca shares edges with 6 Sr and 6 Ca, and corners with 6 Sr.", "Another structure of this formula, one from the Materials Project in space group P4/mmm, lies 20 meV per atom above the crystal.", "The relaxed crystal is itself among the listed phases, one from Alexandria.", "No moments survive from a start with parallel spins.", "The band gap is indirect, from Γ to the zone-boundary point k = (0, 0.5, 1). The least direct gap lies at the zone-boundary point k = (0, 0.5, 1). Here k is in the reciprocal axes of the conventional cell."]}, "run_times": {"relaxation_and_ground_state": ["The learned potential PET-MAD, first guess at the structure, which DFT may not use (4 atoms): 18 s on 4 vCPUs (AMD EPYC).", "r²SCAN+rVV10 single point, 2 runs (4 atoms): 6 s (108 k-points, spin-polarised) and 7 s (392 k-points) on 4 vCPUs (AMD EPYC).", "r²SCAN+rVV10 relaxation (4 atoms, 108 k-points, 5 steps): 8 s on 4 vCPUs (AMD EPYC).", "r²SCAN+rVV10 single point with band energies, 2 runs (4 atoms, 108 k-points): 5 s (bands at 8 k-points) and 10 s (bands at 68 k-points) on 4 vCPUs (AMD EPYC).", "Together these used 3.6 vCPU-minutes."]}}